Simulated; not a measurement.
{"formula": "RbH2PO2", "space_group": "Pnma", "property": "relaxed structure and formation energy", "method": {"name": "r²SCAN", "program": "dft", "known_error": "On oxides and halides in our tests, it missed measured formation enthalpies by 0.07 eV per atom and volumes by 1% on average. Its competing phases and elements may have used one too. Put on one zero, their energies agreed within 0.13 meV per atom in nine of ten, but about one magnetic run in fifty ended in another state."}, "notes": ["The hull is built from a list of measured and predicted phases of these elements, in the same method. Most of those were relaxed by a learned potential and then loosely by DFT, which in a few left the potential's cell as it was.", "The formation energy leaves out zero-point energy, which matters with so much hydrogen.", "A label such as H1 counts that element's sites, in the structure's order.", "The formation energy is relative to bcc Rb, H₂ molecules, black P (measured enthalpies usually start from red P or else from white P, which lies higher) and O₂ molecules.", "Our list of phases has no other structure of this formula, so none was compared.", "The gap in r²SCAN is typically 20 to 30% too narrow, by our tests."], "structure": {"cell": {"a": 7.887, "b": 6.444, "c": 7.528}, "sites": [["Rb", "4c", 0.1293, 0.25, 0.1394], ["H", "4c", -0.0177, 0.25, 0.5547], ["H", "4c", 0.2613, 0.25, 0.5509], ["P", "4c", 0.1232, 0.25, 0.6725], ["O", "8d", 0.1251, 0.0492, 0.7746]], "relaxed_in": "r²SCAN", "before_relaxation": {"source": "a measured one from the Crystallography Open Database", "space_group": "Pnma", "cell": {"a": 7.984, "b": 6.368, "c": 7.575}, "sites": [["Rb", "4c", 0.1313, 0.25, 0.138], ["H", "4c", 0.009, 0.25, 0.563], ["H", "4c", 0.245, 0.25, 0.561], ["P", "4c", 0.1153, 0.25, 0.6711], ["O", "8d", 0.1203, 0.0504, 0.7703]]}}, "values": {"formation_energy_eV_per_atom": -1.44, "energy_above_hull_meV_per_atom": 37, "cohesive_energy_eV_per_atom": 3.85, "band_gap_eV": 5.78, "gap_is_direct": false, "least_direct_gap_eV": 5.83, "density_g_per_cm3": 2.61, "volume_Å3_per_atom": 15.94, "magnetic_order": "none", "dimensions_of_bonding": 3, "is_polar": false, "nearest_neighbours_Å": {"H–P": 1.42, "P–O": 1.51, "Rb–O": 2.86}, "neighbours": {"Rb": "6 O (2 at 2.86, 2 at 2.92 and 2 at 3.04 Å) and 6 H at 3.14 to 3.40 Å", "H1": "1 P at 1.42 Å and 2 Rb at 3.14 and 3.33 Å", "H2": "1 P at 1.42 Å and 4 Rb (1 at 3.24, 1 at 3.27 and 2 at 3.40 Å)", "P": "2 H at 1.42 Å and 2 O at 1.51 Å (O–P–O 119°)", "O": "1 P at 1.51 Å and 3 Rb (1 at 2.86, 1 at 2.92 and 1 at 3.04 Å)"}, "shortest_distances_of_other_pairs_Å": {"Rb–P": 3.51}, "lowest_mixture_of_other_formulas": [{"formula": "Rb2HPO3", "space_group": "Pnma", "share_of_atoms": 0.467, "formation_energy_eV_per_atom": -2.026, "structure_is_by_analogy": true}, {"formula": "PH3", "space_group": "Pnma", "share_of_atoms": 0.267, "formation_energy_eV_per_atom": -0.032, "structure_is_from": "our own calculations"}, {"formula": "RbH2PO4", "space_group": "Fdd2", "share_of_atoms": 0.267, "formation_energy_eV_per_atom": -1.96, "structure_is_from": "the Materials Project"}], "energy_above_that_mixture_meV_per_atom": 37}, "measured": ["Measured at 298 K: a = 7.984 Å, b = 6.368 Å and c = 7.575 Å (Naumova et al., Acta Crystallographica C, 2004; COD 2013921). The relaxed volume is 0.7% smaller. In the measured cell, the relaxed fractional coordinates put every atom but H within 0.07 Å of its measured place, and every H within 0.23 Å. A measured place of H is often rough, above all where it was found with X-rays, which hardly see H and put it too near the atom that it is bonded to.", "Measured: volume 16.05 Å³/atom (298 K, diffraction)."], "notes_on_the_results": {"notes": ["DFT reaches this structure both by itself and after a learned potential has taken the relaxation's first steps. No distortion of lower symmetry was looked for, except any that an order of spins or orbitals brings, so the crystal may be unstable against one.", "No moments survive from a start with parallel spins.", "The band gap is indirect, from the zone-boundary point k = (0, 0.5, 0.5) to a point near k = (0, 0, 0.36). The least direct gap lies at a point near k = (0, 0, 0.28). Here k is in the reciprocal axes of the conventional cell."]}, "run_times": {"relaxation_and_ground_state": ["r²SCAN single point, 2 runs (24 atoms, spin-polarised): 20 s (24 k-points) and 23 s (36 k-points) on 4 vCPUs (AMD EPYC).", "r²SCAN single point (24 atoms, 120 k-points): 8 s on 16 vCPUs (AMD EPYC).", "r²SCAN relaxation, 2 runs (24 atoms, 6 steps): 10 s (3×3×3 k-mesh) and 11 s (36 k-points) on 16 vCPUs (AMD EPYC).", "r²SCAN single point with band energies, 2 runs (24 atoms, 36 k-points): 10 s (bands at 57 k-points) and 11 s (bands at 35 k-points) on 16 vCPUs (AMD EPYC).", "r²SCAN single point with band energies (24 atoms, 36 k-points, bands at 7 k-points): 17 s on 4 vCPUs (AMD EPYC).", "Together these used 17 vCPU-minutes."]}}